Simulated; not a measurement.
{"formula": "La3Ir2Si2", "space_group": "Cmcm", "property": "relaxed structure and formation energy", "method": {"name": "r²SCAN", "program": "dft", "known_error": "On alloys and other crystals with few anions or none in our tests, it missed measured formation enthalpies by 0.05 eV per atom and volumes by 1.5% on average. Its competing phases and elements may have used any of our builds. Put on one zero, their energies agreed within 0.13 meV per atom in nine of ten, but about one magnetic run in fifty ended in another state."}, "notes": ["A learned potential took the relaxation's first steps, and DFT finished it. No distortion of lower symmetry was looked for, except any that an order of spins or orbitals brings, so the crystal may be unstable against one.", "The values with spin–orbit coupling rest on a further run, with no atom moved. All the others leave it out.", "The hull is built from a list of measured and predicted phases of these elements, in the same method. Most of those were relaxed by a learned potential and then loosely by DFT, which in a few left the potential's cell as it was.", "In our tests the cohesive energies of 22 transition metals missed by 0.4 eV per atom on average, and a compound carries its elements' errors in proportion.", "The states at the Fermi level are averaged over about 0.1 eV.", "A label such as La1 counts that element's sites, in the structure's order.", "The formation energy is relative to double hcp La, fcc Ir and diamond Si.", "Our list of phases has no other structure of this formula, so none was compared."], "values": {"formation_energy_eV_per_atom": -0.956, "energy_above_hull_meV_per_atom": 26, "cohesive_energy_eV_per_atom": 6.01, "band_gap_eV": 0.0, "states_at_fermi_level_per_eV_per_atom": 0.61, "unenhanced_sommerfeld_coefficient_mJ_per_K2_per_mol_of_atoms": 1.44, "density_g_per_cm3": 9.09, "volume_Å3_per_atom": 22.36, "magnetic_order": "none", "formation_energy_with_spin_orbit_eV_per_atom": -0.952, "band_gap_with_spin_orbit_eV": 0.0, "states_at_fermi_level_with_spin_orbit_per_eV_per_atom": 0.61, "dimensions_of_bonding": 3, "is_polar": false, "nearest_neighbours_Å": {"Ir–Si": 2.47, "La–Ir": 3.03}, "neighbours": {"La1": "5 Ir (2 at 3.03, 1 at 3.32 and 2 at 3.40 Å), 4 Si at 3.18 Å and 6 La (4 at 3.69 and 2 at 3.76 Å)", "La2": "5 Ir (2 at 3.05, 1 at 3.25 and 2 at 3.62 Å), 4 Si (2 at 3.13, 1 at 3.21 and 1 at 3.25 Å) and 6 La at 3.54 to 3.94 Å", "Ir1": "4 Si at 2.47 Å and 8 La (2 at 3.25, 2 at 3.40 and 4 at 3.62 Å)", "Ir2": "2 Si at 2.58 Å (119° apart) and 7 La (2 at 3.03, 4 at 3.05 and 1 at 3.32 Å)", "Si": "3 Ir (2 at 2.47 and 1 at 2.58 Å), 1 Si at 2.63 Å and 6 La at 3.13 to 3.25 Å"}, "lowest_mixture_of_other_formulas": [{"formula": "LaIrSi", "space_group": "P2_13", "share_of_atoms": 0.686, "formation_energy_eV_per_atom": -1.099, "structure_is_from": "the Materials Project"}, {"formula": "La5IrSi2", "space_group": "Pnma", "share_of_atoms": 0.229, "formation_energy_eV_per_atom": -0.74, "structure_is_by_analogy": true}, {"formula": "La2Ir", "space_group": "Pnma", "share_of_atoms": 0.086, "formation_energy_eV_per_atom": -0.685, "structure_is_from": "Alexandria"}], "energy_above_that_mixture_meV_per_atom": 26}, "structure": {"cell": {"a": 4.192, "b": 11.025, "c": 13.549}, "sites": [["La", "4c", 0, 0.0247, 0.25], ["La", "8f", 0, 0.2656, 0.6046], ["Ir", "4a", 0, 0, 0], ["Ir", "4c", 0, 0.3258, 0.25], ["Si", "8f", 0, 0.4445, 0.0858]], "relaxed_in": "r²SCAN", "before_relaxation": {"source": "a guess, made by putting other elements into another crystal's structure, and relaxing or resizing it with learned potentials", "space_group": "Cmcm", "cell": {"a": 4.213, "b": 10.925, "c": 13.569}, "sites": [["La", "4c", 0, 0.027, 0.25], ["La", "8f", 0, 0.2658, 0.6027], ["Ir", "4a", 0, 0, 0], ["Ir", "4c", 0, 0.3307, 0.25], ["Si", "8f", 0, 0.443, 0.085]]}}, "notes_on_the_results": {"notes": ["The relaxed crystal is itself among the listed phases, one built by analogy with a form of Sm₃Ir₂Si₂.", "No lower state came from starting with parallel or opposed spins."]}, "run_times": {"relaxation_and_ground_state": ["The learned potential PET-MAD, first guess at the structure, which DFT may not use (14 atoms): 13 s on 4 vCPUs (AMD EPYC).", "r²SCAN single point, 2 runs (14 atoms): 17 s (120 k-points, light settings) and 31 s (40 k-points, spin-polarised) on 4 vCPUs (AMD EPYC).", "r²SCAN single point, 9 runs: from 9 s (14 atoms, 120 k-points, spin-polarised, light settings) to 33 s (28 atoms, 60 k-points, spin-polarised, light settings) on 16 vCPUs (AMD EPYC), summing to 2.9 min.", "r²SCAN relaxation (14 atoms, 180 k-points, 6 steps): 18 s on 16 vCPUs (AMD EPYC).", "r²SCAN single point with band energies (14 atoms, 180 k-points, bands at 150 k-points): 23 s on 16 vCPUs (AMD EPYC).", "r²SCAN single point with density of states (14 atoms, 96 k-points, 768-point k-mesh for the density of states): 15 s on 16 vCPUs (AMD EPYC).", "r²SCAN+SOC single point with density of states (14 atoms, 96 k-points, 768-point k-mesh for the density of states): 45 s on 16 vCPUs (AMD EPYC).", "Together these used 78 vCPU-minutes."]}}